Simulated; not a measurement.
{"material": "amorphous LaAlO₃", "defect": "Pb in place of Al", "method": "These results are calculated by density functional theory, in the hybrid HSE06 unless a key names another functional. The film is modelled by 6 periodic cells, with no surface, which were chosen from 8 for a low energy and a wide gap. First the learned potential PET-MAD-S 1.6 quenched them from the melt at about 60 K/ps, with springs to keep hot anions from pairing. r²SCAN then aged each by keeping whichever of over 100 local disturbances lowered it, and r²SCAN+rVV10 relaxed it to zero stress. Plain r²SCAN then relaxed its atoms once more. Each site is a random Al atom of a cell. The film only relaxes about the defect, and isn't melted or annealed with it, so an impurity that was there during growth may be bonded otherwise. Our plane-wave PAW DFT code relaxed each charge at fixed volume and spin, first in r²SCAN (500 eV) from distorted starts and from the neighbouring charges' structures, and then in HSE06 (450 eV) from the best of those, at the k-point (¼, ¼, ¼), with Γ too for the band edges. Spin–orbit coupling and zero-point motion are left out. Charged cells have Kumagai and Oba's correction, and vertical levels that of Gake et al., both in our own code, with the film's dielectric constants from perturbation theory in r²SCAN, at Γ in one to three of its cells.", "known_error": "In our tests, mostly on vacancies, H and main-group guests in oxides and nitrides, a site's thermodynamic level in HSE06 moved by 0.05 eV in VASP at the same structures (root mean square), by 0.2 in a cell four times as large, and by 0.2 with 60% more starts, which moved a mean of six sites by 0.1. Most hardly moved, and a few by 1 eV or more. Those starts moved HSE06's vertical levels by 0.4 eV, and formation energies in both HSE06 and r²SCAN by 0.2, apart from two sites in Si₃N₄. Where we compared them, HSE06's gaps of such cells lay from about 1.5 eV under measured ones (SiO₂ and AlN) to about 1 over (Nb₂O₅), so whether a level near an edge is in a real film's gap isn't settled.", "check_against_measurements": "In HSE06, eleven vertical levels in amorphous oxides were 0.9 eV from measured absorption, photoemission and detrapping energies (root mean square), which misses our bar of 0.6, though an absorption also has the attraction that these leave out. The error in a change was 1.2 eV, against 2.1 for predicting none. HSE06's thermodynamic levels in two silicate glasses failed against redox potentials in melts: under 80% of pairs were in order, and changes were worse than predicting none. A melt compensates each charge and these cells don't, and the errors follow the defect's charge, by about 1 eV for each unit.", "definitions": "A level is the Fermi level at which two relaxed charges are equal in energy, whatever barrier lies between them. A vertical level keeps the atoms of its first charge, and has no attraction between electron and hole. Each method's edges are its own highest filled and lowest empty levels of the same cell with nothing added. They can be tail states, and they and the film's own traps can lie on the miscoordinated atoms that a fast quench leaves. U is the level at which a charge gains an electron less that at which it loses one. It is given only at sites where every carrier is on or beside the defect, and the spin on the Pb changes in both steps with no bond between anions made or broken, so its mean needn't be the difference of the mean levels. A carrier counts as spread if under about half of it lies in a sphere of 15 atoms' volume. So small a cell can't hold a shallow, hydrogen-like state. A state with no unpaired electron is spin-restricted. Each method has its own state of each charge, which is the lowest that it found, except that one with a spread carrier has to be 0.7 eV lower to count, and one with a carrier trapped elsewhere 0.5 eV. Charges that weren't tried can be lower, as the film itself can trap further carriers. A bond is any contact within 0.45 Å of the covalent radii's sum that no third atom bridges at over 80°. Formation energies have the Fermi level at the method's own valence edge, and exchange atoms with fcc Pb and fcc Al. They leave out what the glass itself gained, where undoing the defect shows a gain. If the Pb held all the change, its formal valence would be the charge plus 3. An atom's spin or share is that in its Voronoi cell.", "charges_tried": ["+1", "0", "−1"], "site": "2 of 6", "place_angstrom": [3.62, 9.73, 10.02], "bonds_of_the_Al_that_was_there_in_r2scan": "O at 1.75, O at 1.77, O at 1.78, O at 1.81 Å", "the_host_cells_atoms_by_number_of_bonds_in_r2scan": {"Al": {"4": 21}, "La": {"6": 4, "7": 9, "8": 5, "9": 3}, "O": {"3": 17, "4": 43, "5": 3}}, "structure_before_relaxing_made_from_the_r2scan_host": {"lattice_angstrom": [[11.411, -0.065, 0.473], [-0.072, 11.292, -0.058], [0.481, -0.054, 11.593]], "positions_angstrom": {"Al1": [11.92, 5.52, 1.99], "Al2": [7.65, 8.76, 8.84], "Al3": [2.26, 4.85, 5.57], "Al4": [9.8, 1.09, 1.59], "Al5": [4.79, 3.87, 7.69], "Al6": [2.15, 7.43, 3.64], "Al7": [1.24, 0.4, 2.74], "Al8": [10.94, 6.61, 10.83], "Al9": [7.54, 11.59, 9.66], "Al10": [1.24, 2.41, 1.08], "Al11": [5.51, 10.56, 7.52], "Al12": [8.91, 5.59, 6.35], "Al13": [5.72, 2.47, 2.83], "Al14": [5.04, 7.95, 3.65], "Al15": [11.21, 4.38, 7.81], "Al16": [11.03, 9.11, 3.89], "Al17": [5.98, 10.92, 4.45], "Al18": [9.51, 6.64, 3.52], "Al19": [9.07, 0.08, 4.43], "Al20": [2.03, 7.95, 8.75], "La21": [8.03, 2.12, 7.08], "La22": [11.22, 7.58, 7.05], "La23": [10.89, 3.4, 4.6], "La24": [10.33, 2.48, 10.2], "La25": [11.61, 0.79, 6.89], "La26": [2.59, 9.81, 5.88], "La27": [4.68, 11.22, 0.88], "La28": [6.4, 4.93, 4.74], "La29": [2.49, 4.85, 9.91], "La30": [4.94, 7.1, 7.62], "La31": [2.52, 1.21, 9.29], "La32": [8.25, 9.52, 1.08], "La33": [7.91, 5.55, 9.33], "La34": [8.18, 4.66, 1.39], "La35": [7.71, 8.44, 5.52], "La36": [4.89, 7.22, 0.02], "La37": [5.85, 3.12, 10.69], "La38": [0.9, 8.65, 0.45], "La39": [3.65, 1.87, 5.25], "La40": [10.57, 10.08, 9.61], "La41": [3.56, 4.71, 2.23], "O42": [9.11, 0.75, 8.87], "O43": [8.82, 0.12, 2.7], "O44": [9.65, 6.81, 5.29], "O45": [10.56, 2.89, 7.22], "O46": [4.68, 3.48, 3.88], "O47": [9.83, 9.89, 4.88], "O48": [9.22, 5.48, -0.69], "O49": [0.68, 5.33, 6.11], "O50": [7.92, 3.22, 9.22], "O51": [4.08, 0.08, 10.56], "O52": [10.43, 5.29, 2.9], "O53": [11.34, 1.49, 2.53], "O54": [7.36, 6.26, 6.75], "O55": [5.52, 7.23, 5.2], "O56": [8.68, 4.12, 5.49], "O57": [3.75, 9.01, 11.64], "O58": [9.81, 11.26, 0.18], "O59": [1.78, 3.25, 4.93], "O60": [10.53, 8.25, 11.41], "O61": [6.6, 7.56, 9.55], "O62": [9.93, 1.41, 5.13], "O63": [9.84, 5.5, 7.81], "O64": [6.07, 9.25, 0.84], "O65": [1.69, 0.32, 4.42], "O66": [11.75, 6.11, 0.35], "O67": [5.41, 0.83, 3.42], "O68": [0.8, 8.3, 4.4], "O69": [10.1, 8.11, 2.78], "O70": [1.58, 6.9, 2.04], "O71": [3.97, 3.02, 9.0], "O72": [4.21, 9.69, 8.34], "O73": [3.37, 7.13, 9.54], "O74": [4.88, 10.88, 5.86], "O75": [2.4, 1.2, 1.7], "O76": [0.5, 7.11, 8.93], "O77": [2.4, 7.83, 7.04], "O78": [4.92, 2.62, 1.3], "O79": [9.18, 8.35, 8.1], "O80": [8.06, 9.93, 10.06], "O81": [2.54, 0.83, 6.97], "O82": [7.84, 6.34, 3.25], "O83": [6.92, 0.94, 11.19], "O84": [3.41, 8.65, 3.8], "O85": [6.45, 0.52, 8.38], "O86": [5.79, 3.03, 6.52], "O87": [11.96, 4.01, 9.31], "O88": [1.6, 2.62, 10.98], "O89": [6.64, 9.19, 7.42], "O90": [9.86, 2.6, 12.53], "O91": [7.56, -0.02, 5.32], "O92": [5.54, 5.1, 8.67], "O93": [6.94, 5.09, 11.51], "O94": [2.67, 5.9, 4.26], "O95": [6.22, 9.33, 3.75], "O96": [4.9, 6.7, 2.41], "O97": [0.39, 9.89, 7.0], "O98": [1.85, 9.47, 9.71], "O99": [3.58, 5.05, -0.03], "O100": [11.72, 0.84, 9.28], "O101": [1.25, 4.02, 1.84], "O102": [11.96, 10.05, 2.72], "O103": [3.56, 4.73, 6.75], "O104": [7.18, 3.36, 3.02], "Pb105": [3.62, 9.73, 10.02]}}, "gap_in_hse06_ev": 5.29, "gap_in_r2scan_ev": 4.23, "levels": [{"charges": "+1/0", "above_valence_edge_in_hse06_ev": 2.01, "below_conduction_edge_in_hse06_ev": 3.29, "above_valence_edge_in_r2scan_ev": 1.13}, {"charges": "0/−1", "above_valence_edge_in_hse06_ev": 1.66, "below_conduction_edge_in_hse06_ev": 3.63, "above_valence_edge_in_r2scan_ev": 1.0}, {"charges": "+1/−1", "above_valence_edge_in_hse06_ev": 1.84, "below_conduction_edge_in_hse06_ev": 3.46, "above_valence_edge_in_r2scan_ev": 1.07}], "vertical_levels": [{"from_charge": "+1", "to_charge": "0", "above_valence_edge_in_hse06_ev": 3.98, "below_conduction_edge_in_hse06_ev": 1.32}, {"from_charge": "0", "to_charge": "+1", "above_valence_edge_in_hse06_ev": 0.46, "below_conduction_edge_in_hse06_ev": 4.83}, {"from_charge": "0", "to_charge": "−1", "above_valence_edge_in_hse06_ev": 2.85, "below_conduction_edge_in_hse06_ev": 2.44}, {"from_charge": "−1", "to_charge": "0", "above_valence_edge_in_hse06_ev": 0.65, "below_conduction_edge_in_hse06_ev": 4.65}], "u_by_charge_in_hse06_ev": {"0": -0.34}, "states_in_hse06": [{"charge": "+1", "unpaired_electrons": 0, "lowest_of_the_charges_tried_at_fermi_levels": "below 1.84 eV", "formation_energy_in_r2scan_ev": 5.17, "correction_included_in_hse06_ev": 0.27, "bonds_of_the_added_Pb": "O at 2.10, O at 2.11, O at 2.14, O at 2.17, O at 2.37, O at 2.43 Å", "other_minima": [{"uncorrected_energy_over_this_in_hse06_ev": 0.16, "unpaired_electrons": 0}], "unpaired_electrons_tried_in_either_method": [0], "starts": {"HSE06": 2, "r²SCAN": 13}, "largest_force_ev_per_angstrom": 0.025, "relaxed_positions_of_atoms_that_moved_over_0.15_angstrom": {"Al3": [2.37, 5.0, 5.65], "Al7": [1.1, 0.37, 2.79], "Al9": [7.8, 11.73, 9.29], "Al11": [5.7, 10.59, 7.4], "Al14": [4.93, 7.91, 3.54], "Al20": [2.16, 8.04, 8.89], "La21": [8.1, 2.25, 6.84], "La24": [10.23, 2.29, 10.19], "La25": [11.48, 0.7, 6.99], "La27": [4.28, 11.22, 1.5], "La29": [2.38, 4.56, 9.91], "La31": [2.72, 0.74, 9.34], "La35": [7.64, 8.39, 5.28], "La36": [4.68, 6.63, -0.13], "La37": [5.86, 2.74, 10.73], "La38": [1.22, 8.63, 0.35], "La39": [3.65, 1.99, 5.42], "La40": [10.8, 9.95, 9.69], "La41": [3.32, 4.67, 2.47], "O42": [9.36, 0.63, 8.43], "O45": [10.87, 2.99, 6.92], "O48": [9.06, 5.83, -0.57], "O49": [0.92, 5.46, 6.45], "O50": [8.36, 3.38, 8.76], "O51": [4.74, 0.4, 10.89], "O57": [3.98, 8.94, 11.8], "O59": [1.98, 3.5, 4.76], "O60": [10.64, 8.37, 11.55], "O61": [6.48, 7.72, 9.59], "O64": [6.1, 9.76, 0.65], "O67": [5.33, 0.88, 3.62], "O69": [9.86, 8.2, 2.88], "O71": [3.96, 2.85, 8.9], "O72": [4.55, 9.9, 8.56], "O73": [3.33, 6.96, 9.67], "O76": [0.53, 7.3, 8.98], "O77": [2.67, 8.01, 7.21], "O78": [5.06, 2.22, 1.34], "O79": [9.3, 8.24, 8.39], "O80": [7.73, 10.07, 9.81], "O83": [7.77, 1.51, 10.68], "O84": [3.36, 8.74, 3.63], "O85": [6.59, 0.66, 8.15], "O87": [11.7, 4.03, 9.46], "O88": [1.79, 2.4, 10.93], "O89": [6.75, 9.14, 7.27], "O91": [7.54, -0.2, 5.25], "O93": [6.9, 4.84, 11.44], "O94": [2.75, 6.1, 4.38], "O95": [6.08, 9.34, 3.55], "O96": [4.78, 6.63, 2.31], "O99": [3.44, 4.79, 0.11], "O100": [11.86, 0.75, 9.37], "O101": [1.11, 3.96, 1.78], "O103": [3.71, 4.81, 6.77], "Pb105": [5.47, 9.75, 10.44]}}, {"charge": "0", "unpaired_electrons": 1, "carriers": "on or beside the defect", "formation_energy_in_r2scan_ev": 6.31, "bonds_of_the_added_Pb": "O at 2.16, O at 2.18, O at 2.29, O at 2.29, La at 3.29 Å", "atoms_with_most_spin": [{"atom": "Pb105", "spin": 0.26}, {"atom": "O72", "spin": 0.24, "from_the_added_atom_angstrom": 2.3, "bonds": "Al at 1.76, Pb at 2.29, La at 2.62, La at 2.79 Å"}, {"atom": "O64", "spin": 0.19, "from_the_added_atom_angstrom": 2.3, "bonds": "La at 2.27, Pb at 2.29, La at 2.44 Å"}, {"atom": "O57", "spin": 0.12, "from_the_added_atom_angstrom": 2.2, "bonds": "Pb at 2.18, La at 2.29, La at 2.52, La at 3.01 Å"}], "unpaired_electrons_tried_in_either_method": [1], "starts": {"HSE06": 2, "r²SCAN": 19}, "largest_force_ev_per_angstrom": 0.028, "relaxed_positions_of_atoms_that_moved_over_0.15_angstrom": {"Al3": [2.35, 4.97, 5.64], "Al7": [1.11, 0.44, 2.85], "Al9": [7.87, 11.57, 9.37], "Al20": [2.12, 8.01, 8.93], "La21": [8.08, 2.16, 6.88], "La24": [10.24, 2.28, 10.21], "La27": [4.24, 11.22, 1.48], "La29": [2.42, 4.57, 9.98], "La31": [2.67, 0.81, 9.33], "La32": [8.16, 9.73, 0.86], "La36": [4.78, 6.68, -0.06], "La37": [5.98, 2.6, 10.66], "La40": [10.78, 9.95, 9.63], "La41": [3.33, 4.73, 2.49], "O42": [9.35, 0.62, 8.42], "O45": [10.8, 2.97, 6.97], "O48": [9.09, 5.68, -0.64], "O49": [0.86, 5.42, 6.37], "O50": [8.15, 3.21, 8.89], "O51": [4.59, 0.45, 10.89], "O57": [3.66, 9.13, 12.04], "O59": [1.96, 3.51, 4.7], "O64": [5.92, 9.72, 0.54], "O67": [5.4, 0.89, 3.57], "O71": [3.95, 2.84, 8.97], "O72": [4.1, 10.18, 8.3], "O73": [3.38, 7.02, 9.68], "O75": [2.33, 1.27, 1.86], "O77": [2.6, 7.92, 7.23], "O78": [5.13, 2.22, 1.28], "O79": [9.1, 8.29, 7.86], "O80": [8.16, 9.9, 9.9], "O83": [7.83, 1.27, 10.82], "O87": [11.77, 4.0, 9.44], "O88": [1.75, 2.45, 10.97], "O93": [6.88, 4.83, 11.46], "O94": [2.79, 6.12, 4.42], "O98": [1.71, 9.49, 9.84], "O99": [3.42, 4.93, 0.16], "O100": [11.82, 0.76, 9.37], "Pb105": [4.95, 9.68, 10.37]}}, {"charge": "−1", "unpaired_electrons": 0, "carriers": "on or beside the defect", "lowest_of_the_charges_tried_at_fermi_levels": "above 1.84 eV", "formation_energy_in_r2scan_ev": 7.31, "correction_included_in_hse06_ev": -0.07, "bonds_of_the_added_Pb": "O at 2.21, O at 2.27, O at 2.48, O at 2.49, La at 3.25 Å", "unpaired_electrons_tried_in_either_method": [0, 2], "starts": {"HSE06": 1, "r²SCAN": 32}, "largest_force_ev_per_angstrom": 0.042, "relaxed_positions_of_atoms_that_moved_over_0.15_angstrom": {"Al3": [2.34, 4.97, 5.62], "Al7": [1.11, 0.46, 2.85], "Al9": [7.84, 11.56, 9.36], "Al20": [2.1, 7.98, 8.92], "La21": [8.06, 2.14, 6.87], "La24": [10.23, 2.26, 10.21], "La25": [11.5, 0.73, 6.98], "La26": [2.64, 9.88, 6.02], "La27": [4.25, 11.21, 1.44], "La29": [2.42, 4.57, 9.98], "La30": [4.9, 6.96, 7.61], "La31": [2.68, 0.8, 9.29], "La32": [8.12, 9.73, 0.89], "La33": [7.92, 5.4, 9.3], "La36": [4.8, 6.69, -0.08], "La37": [5.95, 2.59, 10.64], "La40": [10.76, 9.95, 9.65], "La41": [3.35, 4.74, 2.46], "O42": [9.33, 0.6, 8.41], "O45": [10.79, 2.98, 6.96], "O48": [9.11, 5.64, -0.65], "O49": [0.85, 5.42, 6.34], "O50": [8.15, 3.19, 8.87], "O51": [4.58, 0.47, 10.85], "O57": [3.6, 9.22, 12.13], "O59": [1.94, 3.52, 4.67], "O61": [6.7, 7.43, 9.55], "O64": [5.95, 9.77, 0.69], "O65": [1.61, 0.43, 4.49], "O71": [3.95, 2.85, 8.96], "O72": [3.94, 10.28, 8.12], "O73": [3.36, 6.99, 9.67], "O75": [2.33, 1.31, 1.89], "O77": [2.58, 7.89, 7.22], "O78": [5.11, 2.3, 1.26], "O79": [9.07, 8.33, 7.82], "O80": [8.13, 9.89, 9.9], "O81": [2.45, 0.98, 6.94], "O83": [7.81, 1.27, 10.81], "O87": [11.78, 3.99, 9.43], "O88": [1.77, 2.46, 10.98], "O89": [6.45, 9.15, 7.47], "O93": [6.88, 4.86, 11.46], "O94": [2.79, 6.11, 4.41], "O98": [1.71, 9.46, 9.84], "O99": [3.44, 4.95, 0.15], "Pb105": [4.91, 9.64, 10.32]}}]}